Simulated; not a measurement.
{"formula": "Sr2GaNbO6", "space_group": "I4/m", "property": "point defect", "of": {"defect": "Ti on Nb's site"}, "method": {"name": "r²SCAN supercell at one k-point, searched from several starting structures in PBEsol, relaxed in VASP, given its energies by single points in our DFT code, corrected for its size, and set against HSE06's band edges", "program": "VASP 6.6.1 for the supercells' structures, with our DFT code for their energies, our DFT code for the band edges and the permittivity, and pydefect 0.10.1 for the correction", "known_error": "Twenty-four acceptors' levels were 0.26 eV from measured ones on average, and mostly too deep, and localised holes were up to 0.8 eV too deep; formation energies were 0.5 eV off for Schottky and Frenkel pairs, nearly all in halides, and a like calculation of neutral oxygen vacancies was 0.8 eV off. All those tests but the oxygen vacancies' had VASP's energies for the supercells, and not our DFT code's. The cells weren't relaxed again in our DFT code, which would usually change the energies only slightly. A capture's relaxation and emission peak are more sensitive to that."}, "notes": ["Charges from +3 to −1 were calculated, in a supercell of 60 atoms whose images lie 9.6 Å apart. There, at one mean-value k-point, away from Γ, VASP relaxed 15 defect structures with PBEsol, and then, with r²SCAN, the best at each charge that the defect held. A relaxation stops, often at its first step in the second functional, once it is predicted to gain under 4 meV more in the first or 8 meV in the second, and that gain is counted. One that runs out of steps may have up to 50 meV left. The size correction (after Kumagai and Oba) uses a static permittivity of 28 to 31 by axis.", "Where Ti has a partly filled d or f shell, its levels are less sure, since r²SCAN misplaces such a shell.", "The remaining notes are on the crystal's structure and ground state.", "In a wide-gap oxide of Ti, V, Nb, Ta, Mo or W, the gap in r²SCAN is typically 0 to 15% below the measured edge of absorption, by our tests."], "caution": "Some of these results are doubtful; see the notes after them.", "values": {"host_band_gap_eV": 4.96, "stable_charges": [1, 0, -1], "transition_levels": [{"charges": "+1/0", "above_valence_band_eV": null, "below_conduction_band_eV": null}, {"charges": "0/-1", "above_valence_band_eV": 0.9, "below_conduction_band_eV": 4.06, "kind": "hole localised at the defect"}], "formation_energy_with_fermi_level_at_valence_band_top_eV": {"+1": null, "0": 1.34, "-1": 2.24}, "formation_energy_with_fermi_level_in_mid_gap_eV": -0.24, "growth_for_these_energies": {"favours_the_defect": "most", "chemical_potentials_from_elements_at_0_K_eV": {"Ti": -8.85, "Nb": -9.05}, "in_equilibrium_with": ["O₂ gas at 1000 K and 1 bar", "solid Sr₃Ga₄O₉ from the Materials Project", "solid Sr₄Ti₃O₁₀ from the Materials Project", "solid SrTiO₃ from the Materials Project"]}, "unpaired_electrons": {"+1": null, "0": 1, "-1": 0}, "capture_of_a_carrier": {"charge_before": 0, "captures": "electron", "zero_phonon_line_eV": 4.06, "relaxation_energy_eV": 1.0, "mean_phonon_energy_meV": 54, "huang_rhys_factor": 18.4, "classical_barrier_to_nonradiative_capture_eV": 2.33, "emission_peak_if_radiative_eV": 3.06, "emission_width_at_300_K_eV": 0.62}}, "structure": {"cell": {"a": 5.562, "c": 7.929}, "sites": [["Sr", "4d", 0, 0.5, 0.25], ["Ga", "2a", 0, 0, 0], ["Nb", "2b", 0, 0, 0.5], ["O", "4e", 0, 0, 0.2501], ["O", "8h", 0.2218, 0.2779, 0]], "relaxed_in": "r²SCAN", "starting_structure": "a calculated one from the Materials Cloud three-dimensional crystals database, as copied in the data set Massive Atomic Diversity"}, "ground_state": {"method": "r²SCAN", "program": "our DFT code", "energy_above_hull_meV_per_atom": 0, "magnetic_order": "none"}, "notes_on_the_results": {"notes": ["Aligned by the mean electrostatic potential, HSE06's valence-band top lies 0.75 eV below r²SCAN's, and its conduction-band bottom 0.35 eV above r²SCAN's, whose gap is 3.86 eV with the supercell's settings. Unless it is said below, a deep level stays put while those edges move, so its depth changes by that edge's shift.", "The formation energies and levels are from single points in our DFT code with r²SCAN, at the same k-point, on the structures that VASP relaxed: the perfect cell's and the defect's at charges of +2, +1, 0 and −1, and also as the trapped hole distorts it. The elements' energies are our DFT code's too, as the chemical potentials are. The structures, the spins, the orbitals that decide which states count and the relaxation that follows a capture are VASP's. So are r²SCAN's own gap and band edges above, and the energy by which the perfect crystal traps a carrier, which therefore compares only roughly with the energies here.", "At the level (0/−1) the hole is localised on a single O (one with 1 Ga, 4 Sr and 1 Ti neighbours). Its energy is taken from the orbital that it empties, in the distorted cell with that orbital filled, since r²SCAN would spread it out, and moves with the valence-band top from r²SCAN to HSE06.", "At a charge of −1, it has 6 O at 1.97 Å, where Nb had 6 O at 1.98 Å. At a charge of +1, it has 6 O at 1.83 to 2.02 Å, where Nb had 6 O at 1.98 Å, and lies 0.3 Å off the site, and two O have formed a bond of 1.54 Å. At a charge of 0 the defect has the localised hole. 62% of its orbital is on one O, with 20% in all on two more O nearby. The first O's bond to Ga, of 1.97 Å, lengthens by 0.05 Å, its bond to Ti, of 1.97 Å, lengthens by 0.13 Å, and its 4 bonds to Sr, of 2.70 to 2.73 Å, lengthen by between 0.04 and 0.09 Å.", "At a charge of 0 the defect can capture an electron from the conduction-band bottom, which frees 4.06 eV. The atoms then move, by 2.4 amu^½ Å in mass-weighted distance, and give 1.00 eV to phonons, so the emission peaks at 3.06 eV. Of that relaxation, 0.40 eV is the correction for the cell's size, mostly for the ions' polarisation beyond it. The motion and its forces are only those within the cell. By the forces that set off that motion, the phonons' mean energy is 54 meV, and so the Huang–Rhys factor is 18. That makes the band 0.55 eV wide at half its height in the cold, and 0.62 eV at 300 K. The two states' parabolas cross 2.3 eV up, which is the classical barrier to capture without light. Any error in HSE06's gap passes into these energies. Stiff modes rule the phonons' mean energy, so the Huang–Rhys factor is a lower bound. This isn't the light of a transition within Ti's own d or f shells, which wasn't calculated. The electron is taken from its band's edge, though by this method it first traps itself in this crystal, by 0.55 eV, which would lower the zero-phonon line by as much. In our tests in GaN, this method's emission peaks were 0.15 to 0.9 eV too low.", "By this method a hole also traps itself in the perfect crystal, by 0.39 eV, so no more than the rest of its depth binds it to the defect.", "O₂ is taken as no richer than at 1000 K and 1 bar, and all else is at 0 K. With the Fermi level less than 2.72 eV below the conduction-band bottom its energy is below zero, so it would form until it had pushed the Fermi level back.", "The charge 0 is stable by only 0.10 eV, which is within this method's error, so it may not be stable at all. This Ti has no valence electron left to give once the defect's charge is −1, so at +1 the further holes are on the host's atoms. Only the nearest neighbours are listed, so longer bonds may be left out. In such a compound of Nb, HSE06's gap may be too wide as well as too narrow, and the levels' depths err with it. The edges' error also passes into the formation energies of charged states, and of those with a shallow or localised carrier.", "With two or more holes, this defect may have a lower structure than the search found, since two O atoms can then bond, and not every pair was tried. So the values that this is likeliest to change aren't given, and the others are for the structures that were found."]}, "run_times": {"this_property": ["Our DFT code, r²SCAN single point, 7 runs: from 7 s (10 atoms, 4×4×4 k-mesh) to 27 s (60 atoms, 1 k-point, spin-polarised, charged cell) on 4 vCPUs, summing to 2.2 min.", "Our DFT code, HSE06 single point with band energies (10 atoms, 4×4×4 k-mesh, bands at 4 k-points): 27 s on 16 vCPUs (AMD EPYC).", "Our DFT code, r²SCAN single point with band energies, 2 runs (10 atoms, 6×6×6 k-mesh): 6 s (bands at 16 k-points) and 10 s (bands at 4 k-points) on 4 vCPUs.", "Our DFT code, r²SCAN DFPT Γ-point phonons, permittivity and Born charges with their ground state (10 atoms, 4×4×4 k-mesh, further k-points of its own for the field's response): 14 s on 16 vCPUs (AMD EPYC).", "pydefect, finite-size charge corrections, 22 runs: 2 to 3 s each on 4 vCPUs (AMD EPYC), summing to 48 s.", "Its runs, timed or not, include those on the perfect crystal, and any on an element, but not those behind its hull of competing phases."]}}